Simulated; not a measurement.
{"formula": "CrPd7Cu4", "space_group": "C2/m", "property": "Bader charges", "method": {"name": "r²SCAN, with Bader's analysis of the density", "program": "our DFT code", "known_error": "In our tests on over 100 crystals, our DFT code's and VASP's mean charges of an element differed by 0.01 e in the median, and by about 0.3 e at most, in perchlorates, where our DFT code's match a calculation with all the electrons."}, "notes": ["Sites are numbered by element in the order of the structure's list, and are given only where an element's atoms differ by 0.05 e or more.", "A Bader charge is not an oxidation state: in a salt it's usually smaller, and in an alloy it also counts how the atoms share the space.", "Our own script averages the atoms' charges, and gives any maximum of the density on a bond between two like atoms of a non-metal or metalloid to those atoms.", "Electrons between the atoms, as in an electride, count as an atom's unless the density has a maximum there.", "The remaining notes are on the crystal's structure and ground state.", "r²SCAN puts the magnetic metals Cr, Fe and Co too low in energy beside many of their compounds, so one that has been made can seem unstable, most of all where that element is among its competing phases.", "r²SCAN can give a metal moments that are too large, or that the real one lacks, and can choose the wrong order."], "values": {"mean_charges_e": {"Cr": 1.01, "Pd": -0.27, "Cu": 0.23}, "charges_of_unlike_sites_e": {"Pd1": -0.19, "Pd2": -0.26, "Pd3": -0.42, "Pd4": -0.18}, "mean_basin_volumes_Å3": {"Cr": 10.2, "Pd": 15.8, "Cu": 11.2}}, "structure": {"cell": {"a": 7.25, "b": 4.359, "c": 10.512, "beta": 93.19}, "sites": [["Cr", "2a", 0, 0, 0], ["Pd", "2c", 0, 0, 0.5], ["Pd", "4i", 0.0006, 0, 0.2409], ["Pd", "4i", 0.3328, 0, 0.9166], ["Pd", "4i", 0.3358, 0, 0.6518], ["Cu", "4i", 0.3308, 0, 0.4077], ["Cu", "4i", 0.3349, 0, 0.1694]], "relaxed_in": "r²SCAN", "starting_structure": "a calculated one from the Alexandria database"}, "ground_state": {"method": "r²SCAN", "program": "our DFT code", "energy_above_hull_meV_per_atom": 58, "magnetic_order": "antiferromagnetic"}, "notes_on_the_results": {"notes": ["The remaining notes are on the crystal's structure and ground state.", "The crystal's relaxation began in space group P-3m1 with 12 atoms in the primitive cell, and didn't keep that symmetry."]}, "run_times": {"this_property": ["Our DFT code, r²SCAN single point with Bader charges (24 atoms, 288 k-points, spin-polarised): 1.7 min on 16 vCPUs (Intel Xeon)."]}}